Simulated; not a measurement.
{"formula": "KFeH4P4O14", "space_group": "P-1", "property": "magnetic ordering temperature, exchange couplings and magnons", "method": {"name": "r²SCAN+U+rVV10 (U = 2.5 eV on Fe) fit to collinear orders' energies, with a classical Monte Carlo", "program": "The DFT code and UppASD 6.0.2", "known_error": "On oxides and fluorides with a U it was mostly too low, and came within a quarter of the measured ordering temperature for 7 of 9 in our first test but only 1 of 11 in a second, where it gave 0.1 to 2 times the measured one, and it was far too high for a ferromagnetic iodide."}, "notes": ["The couplings are from the energies of collinear orders, with the relaxed crystal held. 14 runs were made, in cells of up to 48 atoms. The k-meshes have 18 to 27 points.", "The Curie–Weiss temperature is much rougher than an ordering temperature, and can have the wrong sign where couplings compete.", "A coupling's neighbours are the number of such pairs that an atom of its first site has, on average.", "With the same couplings, quantum spins S would have mean-field and Curie–Weiss temperatures (S + 1)/S times as large as these classical ones.", "With a U the couplings and magnons may still be too strong. Classical spins order too low, which can hide that in the temperature.", "The remaining notes are on the crystal's structure and ground state.", "In our tests on oxides, the gap in r²SCAN with a U missed measured ones by 0.5 eV on average, and was about as often too wide as too narrow.", "r²SCAN+U+rVV10 can choose the wrong magnetic order, or give one to a crystal that really has none."], "caution": "Some of these results are doubtful; see the notes after them.", "structure": {"cell": {"a": 4.953, "b": 7.377, "c": 7.704, "alpha": 82.73, "beta": 83.56, "gamma": 75.21}, "sites": [["K", "1a", 0, 0, 0], ["Fe", "1c", 0, 0.5, 0], ["H", "2i", 0.115, 0.7897, 0.4205], ["H", "2i", 0.3096, -0.0082, 0.6147], ["P", "2i", 0.3192, 0.2332, 0.32], ["P", "2i", 0.4184, 0.611, 0.2371], ["O", "2i", 0.1762, 0.2657, 0.1518], ["O", "2i", 0.1711, 0.1566, 0.482], ["O", "2i", 0.2596, 0.6361, 0.0751], ["O", "2i", 0.2716, 0.4096, 0.7992], ["O", "2i", 0.3016, 0.7797, 0.3474], ["O", "2i", 0.3578, 0.433, 0.3613], ["O", "2i", 0.3799, 0.8939, 0.7147]], "relaxed_in": "r²SCAN+U+rVV10 (U = 2.5 eV on Fe)", "starting_structure": "a calculated one from the Open Quantum Materials Database"}, "values": {"neel_temperature_K": null, "mean_field_temperature_K": 8.0, "curie_weiss_temperature_K": -8.0, "model_keeps_the_order": true, "magnon_bandwidth_meV": 0.83, "fastest_magnon_speed_km_per_s": 0.62, "mean_spins_with_what_they_induce_μB": {"Fe": 5.0}, "chief_couplings": [{"pair": "Fe–Fe", "distance_Å": 4.95, "neighbours": 2, "spins": "opposed", "J_meV": -1.03}, {"pair": "Fe–Fe", "distance_Å": 8.68, "neighbours": 2, "spins": "opposed", "J_meV": -0.01}]}, "ground_state": {"method": "r²SCAN+U+rVV10", "program": "dft", "energy_above_hull_meV_per_atom": 0, "magnetic_order": "antiferromagnetic"}, "notes_on_the_results": {"notes": ["They are fitted to E = −Σ J e·e over pairs of unit vectors, so a positive J favours parallel spins. There are 5 couplings, out to 8.7 Å, which take in those of longer bonds. Of the couplings, 3 are too small to tell from none, and taken as none. The fit misses the energies by 0.00 meV per spin, where those energies span 2.1 meV per spin.", "All of one atom's couplings add up to: Fe +2.07 meV. In such a sum each counts as positive where it favours this order. In the model, parallel spins lie 2.1 meV per spin above this order, with the structure held.", "In the model this order is stable against every small turn, so no spiral, canting or other order lies lower.", "In a classical Monte Carlo (UppASD) it orders at 0.72 K, against 8.0 K in mean field. Its couplings of over a twentieth of the strongest join the spins only into chains. The Monte Carlo's figure then rests on what little holds the order together, and on the shape of the sample that was simulated, so it isn't given as a value. Whether and where the real crystal orders would also depend on quantum fluctuations and on the anisotropy, which is left out.", "The magnons are from linear spin-wave theory without anisotropy. The long waves' speed in the slowest direction couldn't be settled."]}, "run_times": {"this_property": ["r²SCAN+U+rVV10 single point, 14 runs (48 atoms, spin-polarised): from 12 s to 22 s (both of those: 18 k-points) on 16 vCPUs (AMD EPYC), summing to 3.8 min.", "UppASD, classical Heisenberg Monte Carlo temperature scan with the model's ground state and spin waves (2 spins and 4 couplings per cell, supercells of some thousands of spins): 33 s on 16 vCPUs (AMD EPYC).", "Together these used 69 vCPU-minutes."]}}